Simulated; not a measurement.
{"formula": "Mn2SnV3(PO4)6", "space_group": "P1", "property": "band gap", "method": {"name": "HSE06, without phonons or spin–orbit coupling, but for the values that name the coupling", "program": "dft", "known_error": "In our tests on 44 magnetic insulators of 3d metals, HSE06 missed the measured gap, mostly an edge of absorption, by 0.7 eV on average, and was usually too wide."}, "notes": ["Whether the gap is direct is judged in the zone of the magnetic cell, which is twice as large as the crystal's primitive cell and folds its bands.", "HSE06 can hold up moments and open a false gap in a compound that is really a metal, as many with one d electron or a mixed valence are.", "That is with the moments along c, and is only an estimate, since a magnet's band edges may be other states in the two methods.", "The remaining notes are on the crystal's structure and ground state.", "r²SCAN+U can choose the wrong magnetic order, or give one to a crystal that really has none.", "With a U, an order of the d orbitals can distort a crystal far more than it really does."], "caution": "The crystal's structure or ground state is in some doubt; see the notes after the results.", "structure": {"cell": {"a": 8.562, "b": 8.566, "c": 8.591, "alpha": 90.28, "beta": 119.69, "gamma": 119.87}, "sites": [["Mn", "1a", 0, 0, 0], ["Mn", "1a", 0.0097, 0.4952, 0.5062], ["Sn", "1a", 0.7137, 0.6439, 0.3579], ["V", "1a", 0.2825, 0.8564, 0.1426], ["V", "1a", 0.2877, 0.359, 0.6433], ["V", "1a", 0.7107, 0.1454, 0.8568], ["P", "1a", 0.1996, 0.4553, 0.245], ["P", "1a", 0.2122, 0.9616, 0.4615], ["P", "1a", 0.4999, 0.249, 0.041], ["P", "1a", 0.5008, 0.7549, 0.9567], ["P", "1a", 0.7892, 0.5408, 0.7509], ["P", "1a", 0.7915, 0.0451, 0.5464], ["O", "1a", 0.0149, 0.2598, 0.082], ["O", "1a", 0.0372, 0.7637, 0.4494], ["O", "1a", 0.1734, 0.4414, 0.4095], ["O", "1a", 0.1791, 0.9418, 0.2673], ["O", "1a", 0.1817, 0.1129, 0.4984], ["O", "1a", 0.1839, 0.6145, 0.1841], ["O", "1a", 0.324, 0.0879, 0.0596], ["O", "1a", 0.3276, 0.5887, 0.7662], ["O", "1a", 0.3802, 0.8111, 0.9968], ["O", "1a", 0.392, 0.3176, 0.8905], ["O", "1a", 0.4113, 0.4794, 0.2967], ["O", "1a", 0.4339, 0.0027, 0.6209], ["O", "1a", 0.5674, 0.4998, 0.6776], ["O", "1a", 0.5749, 0.9997, 0.3853], ["O", "1a", 0.6198, 0.1849, 0.0008], ["O", "1a", 0.6359, 0.704, 0.1169], ["O", "1a", 0.6736, 0.9178, 0.934], ["O", "1a", 0.6862, 0.4117, 0.2386], ["O", "1a", 0.8104, 0.3811, 0.8148], ["O", "1a", 0.8216, 0.0687, 0.7411], ["O", "1a", 0.8225, 0.8859, 0.5263], ["O", "1a", 0.8251, 0.5509, 0.5886], ["O", "1a", 0.9648, 0.7348, 0.9106], ["O", "1a", 0.9749, 0.2365, 0.5643]], "relaxed_in": "r²SCAN+U (U = 1.7 eV on Mn and 1 eV on V)", "starting_structure": "a calculated one from the Materials Project"}, "values": {"band_gap_eV": 1.68, "gap_type": "direct", "least_direct_gap_eV": 1.68, "band_gap_with_spin_orbit_eV": 1.68, "sizes_of_the_largest_moments_within_atomic_spheres_μB": {"Mn": 4.36, "V": 1.51}}, "ground_state": {"method": "r²SCAN+U", "program": "dft", "energy_above_hull_meV_per_atom": 9, "band_gap_eV": 0.41, "band_gap_with_spin_orbit_eV": 0.41, "magnetic_order": "antiferromagnetic", "kind_of_order_is_decided_in_this_method": false}, "notes_on_the_results": {"notes": ["Spin–orbit coupling doesn't change the gap in r²SCAN+U on this structure, and so is taken not to change HSE06's.", "The remaining notes are on the crystal's structure and ground state.", "The crystal's structure is within 0.1 Å of space group R3.", "The crystal's relaxation began in space group R3 with 36 atoms in the primitive cell, and didn't keep that symmetry.", "The magnetic order is undecided, since the lowest states are too close to rank with confidence."]}, "run_times": {"this_property": ["HSE06 single point with band energies (72 atoms, 4 k-points, bands at 6 k-points, spin-polarised): 4.5 min on 32 vCPUs (AMD EPYC)."]}}